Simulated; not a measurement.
{"formula": "LaYO2(O2)", "space_group": "Cm", "property": "thermal expansion", "method": {"name": "the quasi-harmonic approximation to first order (Grüneisen's relation), by finite displacements in r²SCAN", "program": "The DFT code for the forces and stresses, with our own scripts for the phonons and their sums", "known_error": "In our test of r²SCAN on 31 insulators without moments, mostly simple and all bonded in three dimensions, the mean coefficient near 300 K was typically 9% from the measured one, and nine in ten were within 20%, while the seven whose axes were compared, all uniaxial, were typically 1 × 10⁻⁶/K off along an axis and 4 at worst, which a crystal that expands more may exceed."}, "notes": ["The phonons are frozen waves at 4 special wavevectors, in supercells of up to 24 atoms, with the crystal pulled and pushed by up to 0.8%.", "The modes and the stiffness are kept as at 0 K, so above 300 K a real crystal's coefficient usually rises further than these do.", "The full quasi-harmonic approximation, which lets the crystal soften as it swells and here, as a simplification, takes each frequency as a straight line in the strain, tends to overshoot in insulators.", "The listed modes are at the volume of 0 K, and their Grüneisen parameters are for pressure from all sides. A single mode's is less sure than a group's, above all at a low frequency.", "Left out are defects, melting and other changes of phase, and any anharmonicity beyond the modes' shift with strain.", "A mean coefficient is over the directions, and at one temperature unless a range is named. The bulk moduli are Reuss's bound. Those at 0 and 300 K are the static lattice's at those temperatures' volumes, so they have only the softening that comes from swelling. The modes are grouped by frequency, and their Grüneisen parameters are weighted by heat capacity. Those, the thermal pressures and any compliances are at the volume of 0 K with zero-point motion, and the mean coefficient is the thermal pressure over three times the modulus there.", "Wavevectors q are in the reciprocal axes of the conventional cell.", "The remaining notes are on the crystal's structure and ground state.", "The gap in r²SCAN is typically 20 to 30% too narrow, by our tests."], "caution": "Some of these results are doubtful; see the notes after them.", "values": {"mean_linear_expansion_at_300_K_1e-6_per_K": 9.4, "expansion_by_axis_at_300_K_1e-6_per_K": {"a": 7.6, "b": 6.3, "c": 14.3}, "principal_expansions_at_300_K_1e-6_per_K": [6.3, 7.6, 14.3], "mean_linear_expansion_by_temperature_1e-6_per_K": {"100 K": 4.2, "200 K": 7.9, "300 K": 9.4, "400 K": 10.0, "500 K": 10.4, "700 K": 10.7, "1000 K": 10.9, "1300 K": null}, "mean_linear_expansion_from_300_to_1000_K_1e-6_per_K": 10.5, "fully_quasi_harmonic_expansion_at_300_K_1e-6_per_K": 9.8, "mean_gruneisen_parameter_at_300_K": 1.62, "mean_frequency_by_third_of_the_modes_cm-1": {"lowest": 146, "middle": 281, "highest": 502}, "gruneisen_parameter_by_third_of_the_modes": {"lowest": 1.6, "middle": 1.9, "highest": 1.2}, "part_of_mean_expansion_by_third_of_the_modes_1e-6_per_K": {"lowest": 3.6, "middle": 3.9, "highest": 1.9}, "thermal_pressure_at_300_K_MPa_per_K": 3.9, "zero_point_swelling_percent_of_volume": 0.67, "volume_at_300_K_Å3_per_atom": 14.3, "density_at_300_K_g_per_cm3": 5.65, "static_bulk_modulus_GPa": 140, "bulk_modulus_at_0_K_GPa": 137, "bulk_modulus_at_300_K_GPa": 134, "heat_capacity_at_constant_pressure_at_300_K_J_per_K_mol_atoms": 20.7, "specific_heat_at_300_K_J_per_g_K": 0.425, "calculated_wavevectors": [{"at": "q = (1/4, 1/4, 0)", "percent_of_zone": 25.0, "modes_as_cm-1_and_gruneisen_parameter": [[61, 1.1], [80, 1.3], [128, 1.6], [140, 1.6], [174, 1.49], [204, 2.29], [211, 2.09], [247, 2.11], [270, 2.52], [299, 1.54], [322, 2.0], [344, 1.82], [361, 1.44], [400, 1.33], [409, 1.29], [487, 1.16], [539, 1.08], [850, 0.53]]}, {"at": "q = (1/4, 1/4, −1/2)", "percent_of_zone": 25.0, "modes_as_cm-1_and_gruneisen_parameter": [[81, 1.1], [100, 1.3], [115, 1.1], [120, 1.1], [179, 2.04], [200, 2.41], [215, 1.95], [232, 2.41], [268, 2.48], [307, 1.83], [318, 1.7], [356, 1.83], [368, 1.38], [385, 1.28], [405, 1.49], [495, 1.09], [529, 1.05], [850, 0.53]]}, {"at": "q = (3/4, 1/4, 0)", "percent_of_zone": 25.0, "modes_as_cm-1_and_gruneisen_parameter": [[113, 1.8], [120, 0.8], [151, 1.7], [183, 1.64], [195, 2.43], [204, 1.73], [212, 1.56], [242, 2.17], [276, 2.4], [299, 1.03], [319, 2.07], [330, 1.75], [345, 1.75], [365, 1.3], [421, 1.3], [491, 1.15], [506, 1.06], [850, 0.54]]}, {"at": "q = (3/4, 1/4, −1/2)", "percent_of_zone": 25.0, "modes_as_cm-1_and_gruneisen_parameter": [[103, 1.4], [132, 1.1], [146, 1.1], [160, 1.7], [199, 2.72], [212, 2.03], [228, 1.34], [247, 1.92], [266, 2.14], [296, 1.83], [314, 2.01], [331, 1.62], [349, 1.55], [362, 1.4], [419, 1.34], [492, 1.13], [508, 1.07], [849, 0.54]]}]}, "structure": {"cell": {"a": 6.66, "b": 3.981, "c": 6.462, "beta": 98.01}, "sites": [["La", "2a", 0, 0, 0], ["Y", "2a", 0.398, 0, 0.4614], ["O", "2a", 0.0522, 0, 0.387], ["O", "2a", 0.3546, 0, 0.1062], ["O", "2a", 0.624, 0, 0.7869], ["O", "2a", 0.7826, 0, 0.6462]], "relaxed_in": "r²SCAN", "starting_structure": "a calculated one from the Alexandria database"}, "ground_state": {"method": "r²SCAN", "program": "dft", "energy_above_hull_meV_per_atom": 28, "magnetic_order": "none"}, "notes_on_the_results": {"notes": ["As a check, a set that samples the zone more coarsely (3 special wavevectors, in supercells of up to 12 atoms) gives a mean coefficient of 9.2 × 10⁻⁶/K and a mean Grüneisen parameter of 1.59, both at 300 K. In one direction the two sets' coefficients differ by up to 0.8 × 10⁻⁶/K. Both sets were chosen by the learned potentials PET-MAD and PET-OMat, which give 9.7 and 10.7 × 10⁻⁶/K for the mean coefficient at 300 K, on structures that the potentials relaxed and DFT didn't.", "By 1300 K its length in one direction has changed by over 1.7%, beyond which this first-order theory isn't trusted. At face value, and if the crystal stays solid, its mean coefficient is 11.0 × 10⁻⁶/K at 1300 K, which isn't counted as a result.", "In the coarser set of wavevectors, the Grüneisen parameters of the groups of modes differ by up to 0.06, and their mean frequencies by up to 4%.", "No mode at these wavevectors has a negative Grüneisen parameter.", "In so low a symmetry the expansion's principal directions needn't be the cell's axes. That of the lowest coefficient lies at 90° to a, 0° to b and 90° to c, and that of the highest at 86° to a, 90° to b and 4° to c. At the rate that holds at 300 K, β changes by +0.01° for each 1000 K.", "In DFT the crystal has no imaginary mode at the wavevectors that were calculated for these numbers, near the volume that zero-point motion gives it. It is stable throughout the zone in the learned potentials PET-MAD and PET-OMat, on structures that the potentials relaxed and DFT didn't.", "A separate calculation of its harmonic spectrum, by frozen waves, found no imaginary mode at its own wavevectors."]}, "run_times": {"this_property": ["The learned potential PET-MAD, relaxation, and quasi-harmonic phonons in supercells (6-atom unit cell): 3.4 min on 4 vCPUs (AMD EPYC).", "The learned potential PET-OMat, relaxation, and quasi-harmonic phonons in supercells (6-atom unit cell): 3.4 min on 4 vCPUs (AMD EPYC).", "r²SCAN single point, 964 runs: from 8 s (6 atoms, 256 k-points) to 2.4 min (24 atoms, 36 k-points, 526 eV cutoff) on 4 vCPUs (Intel Xeon), summing to 9.3 h.", "Together these used 38 vCPU-hours."]}}